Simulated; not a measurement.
{"formula": "Tm2CBrCl", "space_group": "P3m1", "property": "effective masses", "method": {"name": "r²SCAN+rVV10 without spin–orbit coupling or phonons, as the bare bands' conductivity masses, averaged over each edge's carriers at 300 K", "program": "Our DFT code and BoltzTraP2 26.3.1", "known_error": "We have no test with 4f electrons in the core, and in our tests against HSE06 with spin–orbit coupling, r²SCAN's mean masses were 8% off for the electrons of 12 semiconductors and 13% off for the holes of nine, which were mostly too light."}, "notes": ["A carrier's mass is the harmonic mean over directions.", "The distance to the next band is the least at one k-point, among the states within 0.1 eV of the edge.", "Real 4f levels, which are left out, can lie within the gap, and then take the place of a band edge.", "Spin–orbit coupling splits a degenerate valence top, and can make the holes' density-of-states mass lighter.", "The remaining notes are on the crystal's structure and ground state.", "Tm is calculated as trivalent, with its 4f electrons held in the core, so their moment and levels are left out. Its PAW file is pslibrary's, regenerated with an added f projector that was set by agreement with VASP.", "Tm's empty 4f level may really lie below the conduction band, and narrow the gap. Tm is really divalent in salts such as its diiodide, but is held trivalent here. So this crystal may really lie above a mixture that holds Tm²⁺.", "The gap in r²SCAN+rVV10 is typically 20 to 30% too narrow, by our tests."], "values": {"electron_mass_mₑ": 0.48, "electron_masses_by_direction_mₑ": {"in the ab plane": 0.35, "along c": 2.2}, "electron_density_of_states_mass_mₑ": 1.5, "effective_density_of_conduction_states_at_300_K_per_cm3": 4.7e+19, "conduction_bottom_at": "M", "distance_to_the_next_conduction_band_eV": 3.5, "hole_mass_mₑ": 2.2, "hole_masses_by_direction_mₑ": {"in the ab plane": 1.5, "along c": 34}, "hole_density_of_states_mass_mₑ": 5.0, "effective_density_of_valence_states_at_300_K_per_cm3": 2.8e+20, "valence_top_at": "Γ", "distance_to_the_next_valence_band_eV": 0.0}, "structure": {"cell": {"a": 3.644, "c": 9.352}, "sites": [["Tm", "1a", 0, 0, 0], ["Tm", "1b", "1/3", "2/3", 0.2779], ["C", "1c", "2/3", "1/3", 0.1392], ["Br", "1a", 0, 0, 0.482], ["Cl", "1b", "1/3", "2/3", 0.8175]], "relaxed_in": "r²SCAN+rVV10", "starting_structure": "a calculated one from the Open Quantum Materials Database"}, "ground_state": {"method": "r²SCAN+rVV10", "program": "our DFT code", "energy_above_hull_meV_per_atom": 2, "magnetic_order_without_4f_moments": "none"}, "notes_on_the_results": {"notes": ["Two bands meet at the valence top, to within 5 meV."]}, "run_times": {"this_property": ["Our DFT code, r²SCAN+rVV10 single point with band energies, 3 runs (5 atoms, 144 k-points): from 10 s (bands at 68 k-points) to 42 s (bands at 252 k-points) on 4 vCPUs (Intel Xeon), summing to 65 s.", "Our DFT code, r²SCAN+rVV10 single point with band energies, 2 runs (5 atoms, 144 k-points, bands at 320 k-points): 20 to 21 s each on 16 vCPUs (Intel Xeon).", "BoltzTraP2, band interpolation and Boltzmann transport (5 atoms, 3 bands, 541 irreducible k-points): 9 s on 4 vCPUs (Intel Xeon).", "Together these used 16 vCPU-minutes."]}}